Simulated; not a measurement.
{"property": "adsorption energy", "adsorbate": "C2H4", "adsorbate_name": "ethylene", "adsorbate_formula": "C2H4", "surface": "bare Ru(0001)", "series": ["Adsorption of the C2 hydrocarbons on bare Ru(0001), changing the order of the C–C bond", "Adsorption of C2H4 on the close-packed faces of bare metals, changing the metal", "Adsorption of C2H4 on the metals, nitrides and oxides that meet in selective deposition, changing the surface", "Adsorption of C2H4 on Ru(0001), changing how the surface is ended"], "definition": "The energy of the slab with one adsorbate, less those of the relaxed clean slab and the free adsorbate, so that a negative one means binding. It has no zero-point, thermal or spin–orbit term.", "method": "Plane-wave PAW DFT, with a dipole correction and Gaussian smearing of 0.2 eV, extrapolated to none. r²SCAN+rVV10 relaxed the slabs at a cutoff of 570 eV with a shifted 2×2 mesh, and their energies are single points with a shifted 3×3 mesh. rev-vdW-DF2, vdW-DF2 and RPBE each relaxed the lowest structure and its references again, with no search of its own (so a looser form may be lower in it) and with the slab scaled to its own lattice, at 510 eV (570 for vdW-DF2). The free adsorbate is in a box, at Γ with 0.01 eV of smearing. The DFT code's cutoffs are the middle of a smooth edge, and its single points have its search for lower electronic states. The slab's runs have no spin.", "slab": "The slab was cut from the bulk crystal, with 4 atomic layers. The lowest 2 are held at the bulk's places. Its cell has 64 Ru, and one adsorbate on one side, which is 0.99 per nm².", "search": "The learned potential PET-MAD with D3 and another learned potential proposed poses from 208 starts and 48 further moves. DFT took a few steps in 6 trials, and went on to relax 4. The search was for the whole molecule, and didn't look for its reactions, whose products may lie much lower. Starts were put in contact, so a barrier may lie between the gas and a structure here.", "known_errors": "Against 16 measured energies of NH₃ and small organic molecules on Cu, Ag, Au and Pt, r²SCAN+rVV10 failed our check. It missed them by 0.22 eV on average (31% of their mean), always binding too strongly, and changes between like cases by 0.22 eV (42%). The other methods' errors in the energies were 11% in rev-vdW-DF2, 34% in vdW-DF2 and 55% in RPBE (4 cases). Against the RPA on its own structures, on Cu, Ru, Mo and TiN, r²SCAN+rVV10 bound molecules more strongly by 0.42 eV on average (44%, in 38 cases), and atoms and radicals by 0.45 eV (12%, in 17). rev-vdW-DF2 did so by 21% and 13%. In 70 random cases, two searches that were at least as thorough as this one differed by over 0.05 eV in five (by up to 1.2 eV, or about 50%), and in a sixth only one of them found a minimum with the molecule whole. So a lower structure is missed in a few per cent or more. In 25 cases, 1.3 to 2 times the area moved the energy by 0.02 eV on average (1%), and 0.19 at most. On ten metallic faces two more held layers moved CO's and O's energies by 0.06 eV on average (2%), and by 0.13 at most.", "adsorption_energy_eV": {"r²SCAN+rVV10": -1.69, "rev-vdW-DF2": -1.45, "vdW-DF2": -0.62, "RPBE": -0.6}, "agreement": "The 4 functionals agree on the sign. They span 1.09 eV, or 64% of r²SCAN+rVV10's value.", "log10_of_the_desorption_rate_per_s": {"about": "Only an estimate, which takes the binding energy for the barrier. Its prefactor of 1e15 per second is assumed, and could be off by two or three powers of ten. Each 0.1 eV of error in the energy is about another, and r²SCAN+rVV10 mostly binds too strongly, so the true rate is probably higher, and may lie outside the range. A reaction may come first.", "150 °C": {"r²SCAN+rVV10": -5, "range_over_the_functionals": [-5, 8]}, "300 °C": {"r²SCAN+rVV10": 0, "range_over_the_functionals": [0, 10]}}, "in_r²SCAN+rVV10": {"geometry": {"about": "A bond here is a distance within 0.4 Å of the sum of two covalent radii, or 0.3 Å with H.", "binding": "2 of its C are each bonded to 2 Ru of the surface; 2 of its H are each bonded to 1 Ru of the surface.", "bonds_to_the_surface": {"adsorbate C (which had bonds to 1 C and 2 H) to surface Ru": {"ang": [2.18, 2.18, 2.35, 2.35], "bond_index_ICOBI": [0.42, 0.41, 0.23, 0.22]}, "adsorbate H (which had bonds to 1 C) to surface Ru": {"ang": [1.96, 1.97], "bond_index_ICOBI": [0.08, 0.08]}}, "height_of_its_lowest_C_over_the_outermost_Ru_ang": 1.89, "its_most_changed_bonds_free_and_adsorbed_ang": {"C–C": [[1.325, 1.45]], "C–H": [[1.084, 1.14], [1.084, 1.139], [1.083, 1.087], [1.083, 1.087]]}, "largest_move_in_the_slab_but_for_H_ang": {"Ru": 0.12}, "shortest_distance_to_its_periodic_images_ang": 8.2}, "parts_of_the_energy_eV": {"straining_the_slab": 0.14, "straining_the_adsorbate": 1.41, "joining_the_two_in_those_shapes": -3.24}, "rVV10's_term_within_the_whole_eV": -0.34, "bader_charges_e": {"net_on_the_adsorbate's_atoms": -0.35, "at_its_closest_bonds_before_and_after": {"adsorbate C (which had bonds to 1 C and 2 H)": [-0.03, -0.24], "adsorbate H (which had bonds to 1 C)": [0.02, 0.0], "surface Ru": [-0.06, 0.13]}}, "dipole_of_the_free_adsorbate_debye": 0.0, "work_function_clean_and_covered_eV": [5.15, 4.56], "d_band_centre_of_the_clean_site_from_the_fermi_level_eV": {"Ru": -1.59}, "vibrations": {"about": "Harmonic and unscaled. The slab is fixed. Modes against the surface are rough, and those under 100 cm⁻¹ aren't listed.", "free_per_cm": [3224, 3194, 3133, 3119, 1683, 1470, 1380, 1245, 1078, 973, 967, 831], "adsorbed_per_cm": [3119, 3107, 2508, 2499, 1433, 1417, 1121, 1087, 1083, 1039, 841, 769, 671, 448, 360, 249, 176, 141], "change_of_zero_point_energy_on_adsorption_eV": -0.01}, "other_relaxed_structures": [{"binding": "1 of its C is bonded to 1 Ru of the surface; 1 of its C is bonded to 3 Ru of the surface; 2 of its H are each bonded to 1 Ru of the surface.", "closest_bonds": ["adsorbate C (which had bonds to 1 C and 2 H) to surface Ru, 2.14 Å", "adsorbate C (which had bonds to 1 C and 2 H) to surface Ru, 2.20 Å"], "energy_from_the_same_zero_eV": -1.66}], "structure": {"about": "In Å, from the slab's nearest atom, with z along the outward normal.", "cell_ang": [[10.788, 0.0, 0.0], [-5.394, 9.343, 0.0], [0.0, 0.0, 27.0]], "adsorbate": ["C 1.42 -0.07 1.87", "C 2.15 1.19 1.87", "H 0.29 0.06 1.94", "H 1.72 -0.88 2.52", "H 3.00 1.33 2.53", "H 1.48 2.11 1.94"], "nearest_atoms_of_the_slab": ["Ru 0.00 0.00 0.00", "Ru 1.38 2.39 0.00", "Ru 2.66 0.06 0.08", "Ru 1.37 -2.33 -0.04", "Ru 4.09 2.37 -0.04", "Ru -1.35 2.38 -0.03", "Ru -1.35 -2.32 -0.03", "Ru 2.72 4.72 -0.03", "Ru -2.70 0.03 -0.03", "Ru 0.01 4.72 -0.03", "Ru 5.42 0.02 -0.04", "Ru 4.07 -2.31 -0.04"]}}, "as_the_other_functionals_relaxed_it": {"rev-vdW-DF2": {"lattice_longer_by_percent": 0.5, "bond_from_its_C_to_Ru_ang": 2.19}, "vdW-DF2": {"lattice_longer_by_percent": 3.6, "binding": "2 of its C are each bonded to 1 Ru of the surface.", "bond_from_its_C_to_Ru_ang": 2.34}, "RPBE": {"lattice_longer_by_percent": 1.4, "bond_from_its_C_to_Ru_ang": 2.21}}, "orbital_levels_from_the_vacuum_eV": {"about": "An empty level within 1.2 eV of the vacuum is left out.", "r²SCAN+rVV10": {"free_adsorbate": {"highest_filled": -6.95}}}, "runs_below": "They are those on the slab with its adsorbate, and any that ran out of memory. The references' had like inputs, and are left out with their warnings. The first steps were stopped after six on purpose, which the DFT code can call a failure.", "run_times": ["relaxations with a learned potential, and not DFT (70 atoms): 15 s on one shared H100.", "search for poses with the learned potential PET-MAD-S 1.6.0 and D3 (70 atoms): 1,095 s on 16 vCPUs (AMD EPYC).", "r²SCAN+rVV10 first steps from several poses in the DFT code, 2 runs (70 atoms): 677 to 1,522 s each on 8 vCPUs (AMD EPYC).", "r²SCAN+rVV10 relaxation, 3 runs (70 atoms): 176 to 369 s each on 8 vCPUs (AMD EPYC, Intel Xeon).", "r²SCAN+rVV10 forces at displaced structures, for vibrations, in the DFT code (70 atoms): 3,762 s on 8 vCPUs (AMD EPYC).", "r²SCAN+rVV10 single point, 2 runs (70 atoms): 496 to 803 s each on 8 vCPUs (AMD EPYC).", "rev-vdW-DF2 relaxation (70 atoms): 212 s on 8 vCPUs (Intel Xeon).", "rev-vdW-DF2 single point (70 atoms): 153 s on 8 vCPUs (AMD EPYC).", "vdW-DF2 relaxation (70 atoms): 428 s on 8 vCPUs (AMD EPYC).", "vdW-DF2 single point (70 atoms): 176 s on 8 vCPUs (AMD EPYC).", "RPBE relaxation (70 atoms): 119 s on 8 vCPUs (AMD EPYC).", "RPBE single point (70 atoms): 126 s on 8 vCPUs (AMD EPYC)."]}